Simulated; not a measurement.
{"formula": "VNi12Ge3", "space_group": "P4/mmm", "property": "magnetic ground state among collinear orders", "method": {"name": "r²SCAN", "program": "dft", "known_error": "On metals of V to Ni other than oxides and halides in our tests, it told rightly whether a magnet has a net moment or is an antiferromagnet in 82 of 96, made strong magnets' net moments 14% too large on average, and gave moments to 13 of 22 that have no magnetic order. Its competing phases and elements may have used any of our builds. Put on one zero, their energies agreed within 0.13 meV per atom in nine of ten, but about one magnetic run in fifty ended in another state."}, "structure": {"cell": {"a": 3.53, "c": 14.098}, "sites": [["V", "1a", 0, 0, 0], ["Ni", "1c", 0.5, 0.5, 0], ["Ni", "1d", 0.5, 0.5, 0.5], ["Ni", "2h", 0.5, 0.5, 0.2482], ["Ni", "4i", 0, 0.5, 0.1217], ["Ni", "4i", 0, 0.5, 0.3743], ["Ge", "1b", 0, 0, 0.5], ["Ge", "2g", 0, 0, 0.2513]], "relaxed_in": "r²SCAN", "starting_structure": "a calculated one from the Alexandria database"}, "values": {"magnetic_order": "none", "kind_of_order_is_decided_in_this_method": true, "net_moment_μB_per_formula_unit": 0.0}, "ground_state": {"method": "r²SCAN", "program": "dft", "energy_above_hull_meV_per_atom": 1}, "notes_on_the_results": {"notes": ["No lower state came from starting with parallel or opposed spins."]}}